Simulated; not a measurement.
{"formula": "Ba2AlSiP", "space_group": "P2_1/m", "property": "effective masses", "method": {"name": "r²SCAN+rVV10 without spin–orbit coupling or phonons, as the bare bands' conductivity masses, averaged over each edge's carriers at 300 K", "program": "The DFT code and BoltzTraP2 26.3.1"}, "notes": ["A carrier's mass is the harmonic mean over directions.", "The distance to the next band is the least at one k-point, among the states within 0.1 eV of the edge.", "Coordinates of k are in the reciprocal axes of the conventional cell."], "caution": "Some of these results are doubtful; see the notes after them.", "structure": {"cell": {"a": 7.859, "b": 4.34, "c": 9.876, "beta": 107.37}, "sites": [["Ba", "2e", 0.1886, 0.25, 0.4067], ["Ba", "2e", 0.2297, 0.25, 0.9561], ["Al", "2e", 0.5164, 0.25, 0.7372], ["Si", "2e", 0.6547, 0.25, 0.2991], ["P", "2e", 0.8206, 0.25, 0.8242]], "relaxed_in": "r²SCAN+rVV10", "starting_structure": "a calculated one from the Alexandria database"}, "values": {"electron_mass_mₑ": 0.49, "electron_masses_by_direction_mₑ": {"along b": 0.33, "at 13° from [101]": 0.39, "along [10−1]": 1.8}, "electron_density_of_states_mass_mₑ": 1.6, "effective_density_of_conduction_states_at_300_K_per_cm3": 5e+19, "conduction_bottom_at": "near k = (0.42, 0.44, −0.37)", "distance_to_the_next_conduction_band_eV": 0.0, "hole_mass_mₑ": 0.34, "hole_masses_by_direction_mₑ": {"along b": 0.13, "at 5° from c": 0.77, "at 5° from the normal to the bc plane": 7.9}, "hole_density_of_states_mass_mₑ": 0.81, "effective_density_of_valence_states_at_300_K_per_cm3": 1.8e+19, "valence_top_at": "Γ", "distance_to_the_next_valence_band_eV": 0.32}, "ground_state": {"method": "r²SCAN+rVV10", "program": "dft", "energy_above_hull_meV_per_atom": 80, "magnetic_order": "none"}, "notes_on_the_results": {"notes": ["The gap of these bands, 0.36 eV, is well under HSE06's with spin–orbit coupling, 0.64, so a light band's mass is probably too light.", "The remaining notes are on the crystal's structure and ground state.", "In r²SCAN+rVV10, a gap as narrow as this crystal's is often half the real one, or less."], "on_the_method": {"known_error": "These bands' gap is far from HSE06's, which our tests don't cover, and a light band's mass can then be off by a factor of two or more."}}, "run_times": {"this_property": ["r²SCAN+rVV10 single point with band energies, 6 runs (10 atoms, 72 k-points): from 8 s (bands at 52 k-points) to 15 s (bands at 320 k-points) on 16 vCPUs (AMD EPYC), summing to 72 s.", "r²SCAN+rVV10 single point with band energies (10 atoms, 72 k-points, bands at 1 k-point): 10 s on 4 vCPUs (AMD EPYC).", "BoltzTraP2, band interpolation and Boltzmann transport (10 atoms, 6 bands, 818 irreducible k-points): 32 s on 4 vCPUs (AMD EPYC).", "Together these used 22 vCPU-minutes."]}}